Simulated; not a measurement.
{"material": "amorphous Bi₅₅Pb₂₇Si₁₈ oxide", "family": "optical oxide films and glasses", "design": {"base": "Bi", "second": "Pb", "second_percent": 27, "third": "Si", "third_percent": 18, "fourth": null, "fourth_percent": 0}, "nominal_atomic_percent": {"Bi": 22.4, "O": 59.27, "Pb": 11.0, "Si": 7.33}, "method": "One cell of this glass, which learned potentials quenched from the melt and DFT then relaxed. One cell's values scatter about the glass's. Springs kept the hot anions from pairing. So fast a quench leaves more disorder than a real glass has, and the composition may really crystallise or unmix. VASP then calculated the cells in r²SCAN+rVV10 at one k-point, without spin. A cell counts as relaxed if no force is over 0.15 eV/Å. A learned potential proposes how the ions follow a strain or a field, and directions in which it slides are pinned. That can leave one cell's modulus a fifth too high. The moduli are Voigt's averages, an upper bound. Neighbours are counted within 1.32 times the cation's usual distance to its three nearest anions, and their means are over the cations. The mean bond length averages each kind of bond's median. The formation energy is from the elements' crystals and molecules, whose runs had their own cutoff and k-meshes, with no correction. The electrons' responses are plain r²SCAN's. The spectrum is of independent electrons on a finer mesh, with the empty bands raised by HSE06's shift. Tauc's line is fitted where α is 30,000 to 200,000 per cm, and no gap is given where it ends well below the cells' lowest transitions. The index is at 633 nm, from ε∞ in a finite field, with that spectrum's dispersion.", "check_against_measurements": {"summary": "Against measurements on dense films and bulk glasses of oxides and oxynitrides, this method's mean error, and its root-mean-square error in a change, were: density 1% low and 5% (45 cases); Young's modulus 18% low and 21% (29 cases); index 1% high and 3% (34 cases); dielectric constant κ 3% low and 37% (76 cases); Tauc gap 13% low and 23% (31 cases, and 1 with no value). Over amorphous materials of all sorts, they were 1% high and 2% for 50 bond lengths, and 1% high and 13% for 53 coordination numbers. No formation energy or thermal conductivity was compared.", "properties": {"density": {"bar": "met", "least_change_taken_as_resolved": "12%"}, "Young's modulus": {"bar": "missed, with an error in a change of 21% (23% among films), against a bar of 11% and 64% for predicting no change", "least_change_taken_as_resolved": "26%"}, "refractive index": {"bar": "missed, with an error in a change of 4.1% among films, against a bar of 3.5% and 19% for predicting no change", "least_change_taken_as_resolved": "7%"}, "dielectric constant κ": {"bar": "missed, with an error in a change of 37% (45% among films), against a bar of 15% and 90% for predicting no change", "least_change_taken_as_resolved": "57%"}, "Tauc gap": {"bar": "missed, with an error in a change of 23%, against a bar of 9% and 39% for predicting no change", "least_change_taken_as_resolved": "26%"}, "mean bond length": {"bar": "missed, with an error in a change of 2.7% among films, against a bar of 2% and 22% for predicting no change", "least_change_taken_as_resolved": "4%"}, "mean coordination number": {"bar": "missed, with an error in a change of 13% (15% among films), against a bar of 10% and 69% for predicting no change", "least_change_taken_as_resolved": "17%"}}}, "atoms_in_the_cell": {"Bi": 22, "O": 57, "Pb": 10, "Si": 7}, "density_g_per_cm3": 7.861, "youngs_modulus_gpa": 45.889, "mean_coordination": 4.744, "mean_bond_length_angstrom": 2.206, "formation_energy_ev_per_atom": -1.674, "bulk_modulus_gpa": 41.495, "shear_modulus_gpa": 17.439, "failures": [], "structure_from_the_learned_potential": {"cubic_cell_side_angstrom": 11.997, "positions_angstrom": {"Bi": [[0.866, 9.465, 9.602], [1.125, 0.025, 6.148], [2.755, 3.076, 4.516], [6.012, 11.456, 2.477], [10.323, 9.429, 7.067], [11.118, 4.676, 9.878], [5.388, 6.173, 8.044], [2.879, 10.179, 0.83], [8.929, 6.598, 4.75], [2.822, 3.479, 8.534], [1.804, 6.138, 6.255], [5.524, 5.285, 4.209], [5.097, 9.032, 10.243], [7.494, 7.426, 1.59], [11.159, 3.754, 6.499], [10.996, 0.533, 9.597], [8.231, 0.339, 5.725], [2.251, 6.242, 10.46], [11.049, 7.025, 0.93], [0.442, 1.103, 2.554], [6.421, 9.096, 6.025], [8.673, 1.896, 1.549]], "O": [[2.534, 5.623, 0.486], [4.533, 6.967, 9.898], [1.723, 9.952, 5.956], [8.7, 0.431, 8.381], [0.892, 3.728, 3.34], [3.555, 1.217, 10.383], [2.635, 0.202, 8.057], [2.84, 5.559, 8.022], [6.996, 11.052, 4.554], [9.063, 6.968, 0.151], [6.343, 4.226, 2.489], [7.19, 10.893, 7.068], [3.695, 4.432, 10.367], [1.031, 9.269, 0.155], [3.832, 3.333, 2.579], [6.856, 5.512, 9.484], [11.246, 5.352, 4.701], [7.173, 2.294, 6.861], [0.998, 1.232, 9.858], [10.41, 1.122, 2.499], [6.682, 4.79, 6.014], [5.061, 2.948, 5.216], [10.562, 2.567, 8.379], [1.251, 3.633, 6.587], [11.213, 10.65, 10.95], [0.631, 11.673, 1.0], [11.181, 5.365, 7.874], [11.074, 5.126, 1.967], [7.476, 9.476, 1.925], [3.898, 8.564, 0.025], [6.825, 11.017, 9.726], [6.027, 1.618, 2.546], [8.709, 1.229, 11.593], [1.173, 4.3, 9.963], [5.894, 11.496, 0.262], [6.434, 8.173, 8.015], [5.138, 2.956, 0.409], [2.53, 8.901, 8.26], [5.071, 3.622, 7.825], [10.754, 9.748, 1.449], [11.718, 6.474, 10.878], [9.002, 9.819, 8.689], [1.033, 6.476, 3.154], [2.479, 9.057, 2.606], [2.261, 10.88, 10.344], [2.938, 0.654, 5.358], [8.057, 11.945, 2.111], [11.851, 10.938, 8.297], [9.995, 11.123, 5.984], [8.74, 8.458, 5.819], [0.523, 11.576, 4.001], [3.26, 7.772, 5.969], [9.325, 7.504, 2.889], [3.136, 5.129, 5.017], [6.828, 8.253, 11.174], [4.363, 10.071, 6.614], [6.924, 6.935, 4.054]], "Pb": [[8.26, 2.606, 8.894], [4.539, 0.35, 6.83], [3.061, 6.777, 2.359], [0.69, 9.249, 3.84], [9.294, 10.156, 3.188], [5.788, 1.201, 10.839], [2.703, 3.299, 0.208], [8.332, 7.335, 9.812], [5.564, 5.402, 11.361], [8.123, 10.763, 11.821]], "Si": [[5.351, 2.995, 2.042], [7.895, 11.021, 8.559], [0.065, 5.135, 3.282], [5.98, 3.354, 6.494], [11.814, 10.38, 0.436], [2.376, 0.381, 9.665], [2.987, 9.185, 6.732]]}}, "structure_relaxed_by_dft": {"cubic_cell_side_angstrom": 11.8, "positions_angstrom": {"Bi": [[0.828, 9.315, 9.491], [1.144, 0.295, 6.341], [2.856, 2.875, 4.501], [6.091, 11.184, 2.212], [10.345, 9.423, 6.892], [10.726, 4.723, 9.644], [5.087, 6.139, 7.719], [2.805, 10.025, 0.933], [8.633, 6.446, 4.841], [2.611, 3.459, 8.399], [1.684, 6.058, 6.041], [5.34, 5.255, 4.035], [4.924, 9.009, 10.204], [7.328, 7.098, 1.496], [10.872, 3.562, 6.367], [10.743, 0.769, 9.796], [8.46, 0.571, 5.272], [2.09, 6.206, 10.32], [10.819, 6.663, 0.932], [0.048, 1.255, 2.439], [6.432, 9.049, 5.726], [8.654, 2.004, 1.418]], "O": [[2.163, 5.48, 0.539], [4.481, 6.9, 9.678], [1.78, 10.059, 5.931], [8.512, 0.556, 8.528], [0.53, 3.215, 3.577], [3.618, 1.207, 10.318], [2.575, 0.135, 8.143], [2.635, 5.55, 7.918], [7.491, 11.006, 4.002], [8.851, 6.47, 0.116], [6.42, 4.208, 2.393], [7.278, 10.966, 6.669], [3.547, 4.381, 10.233], [0.978, 8.912, 0.293], [3.904, 3.346, 2.493], [6.694, 5.392, 9.051], [10.684, 5.006, 4.611], [7.16, 2.417, 6.712], [1.053, 1.314, 9.995], [9.793, 1.224, 3.088], [6.536, 4.873, 5.86], [5.102, 2.939, 4.991], [10.322, 2.705, 8.479], [1.185, 3.585, 6.458], [11.189, 10.593, 10.895], [0.048, 10.854, 1.759], [10.788, 5.326, 7.572], [10.804, 4.612, 1.895], [7.451, 9.245, 1.716], [3.803, 8.359, 0.18], [6.516, 10.735, 9.252], [6.08, 1.582, 2.47], [10.122, 1.599, 11.769], [0.994, 4.294, 9.755], [5.259, 10.913, 0.112], [6.554, 7.907, 7.524], [5.195, 2.892, 0.324], [2.517, 8.797, 8.176], [4.917, 3.635, 7.599], [10.148, 9.01, 0.869], [11.499, 6.555, 10.602], [8.862, 9.737, 8.39], [0.937, 5.921, 3.334], [2.49, 8.919, 2.762], [2.24, 10.683, 10.404], [3.086, 0.982, 5.72], [7.818, 0.047, 1.109], [11.708, 10.744, 8.139], [10.148, 11.133, 5.731], [8.704, 8.543, 5.45], [0.873, 0.145, 4.058], [3.145, 7.742, 5.837], [9.096, 7.12, 2.856], [3.213, 4.974, 5.122], [6.78, 8.125, 10.905], [4.389, 9.969, 6.605], [6.669, 7.045, 4.099]], "Pb": [[7.943, 2.731, 8.787], [4.639, 0.373, 7.174], [2.845, 6.615, 2.336], [0.723, 9.608, 3.847], [9.257, 9.64, 3.148], [5.77, 0.922, 10.754], [2.669, 3.184, 0.226], [8.1, 7.198, 9.265], [5.516, 5.291, 11.005], [8.275, 10.028, 11.432]], "Si": [[5.419, 2.969, 1.946], [7.753, 10.954, 8.261], [11.642, 4.689, 3.29], [5.914, 3.397, 6.327], [11.47, 9.885, 0.521], [2.357, 0.386, 9.737], [2.971, 9.145, 6.658]]}}, "run_times": ["melt and quench on the learned potential PET-MAD-S 1.6 (with VASP's single points, to correct its pressure), 6 runs (96 to 101 atoms): 6,981 to 8,951 s each on 4 vCPUs (AMD EPYC).", "r²SCAN+rVV10 relaxation in VASP, 6 runs (96 to 101 atoms): 397 to 2,478 s each on 16 vCPUs (AMD EPYC, Intel Xeon).", "r²SCAN response to a field in VASP, with no result: 11,158 s on 16 vCPUs (AMD EPYC).", "r²SCAN+rVV10 elastic constants in VASP, 6 runs (96 to 101 atoms): 1,057 to 2,551 s each on 16 vCPUs (AMD EPYC).", "HSE06 levels in VASP, 4 runs (98 to 101 atoms): 254 to 416 s each on 16 vCPUs (AMD EPYC).", "r²SCAN optical spectrum in VASP, 4 runs (98 to 101 atoms): 539 to 1,564 s each on 16 vCPUs (AMD EPYC, Intel Xeon).", "r²SCAN response to a field in VASP, 3 runs (98 to 101 atoms): 2,545 to 6,153 s each on 16 vCPUs (AMD EPYC).", "r²SCAN response to a field in VASP (again, by damped steps, as the Born charges had missed their sum rule), with no result: 6,624 s on 16 vCPUs (AMD EPYC).", "r²SCAN+rVV10 force constants in VASP, 3 runs (98 to 101 atoms): 556 to 970 s each on 16 vCPUs (AMD EPYC, Intel Xeon).", "r²SCAN response to a field in VASP (again, by damped steps, as the Born charges had missed their sum rule), 2 runs (98 to 101 atoms): 3,329 to 3,532 s each on 16 vCPUs (AMD EPYC)."]}